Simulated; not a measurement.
{"formula": "BaSr2PbO5", "space_group": "Immm", "property": "orbital make-up of the electronic states", "method": {"name": "r²SCAN, with Löwdin's projections of the states", "program": "our DFT code", "known_error": "In our tests on 61 crystals, our DFT code and VASP agreed within 0.05 eV on a centre and 1 point on a share nine times in ten, but another choice of orbitals often changes a share by 10 to 60% of itself, and typically moves a centre by 0.1 eV, or by 0.3 for an early metal's d and 0.7 for a metal's p."}, "notes": ["Our DFT code projects the states on free atoms' orbitals, made orthogonal by Löwdin's method, and our own script averages over energy, so counts and shares are approximate.", "A shell's centre is the mean energy of the middle 80% of its filled states, over all its element's atoms, and its marks are the means around their 10% and 90% points. Its count includes its share of the bonds, so a formally empty shell has one too.", "What a shell has below the lowest energy that is counted, as in the 2s bands of N, O and F, is left out, so its count can be short.", "Energies are from the valence-band top, and states are counted down to −12 eV, or −17 for Ba 5p and Pb 6s. A shell may have gaps between its marks, so its centre is a mean and needn't be a level. Weight in a distant band can pull a mark far out, and the centre too.", "The shares of the highest filled and the lowest empty state are means over any states that are degenerate with them. Those within 0.3 eV can differ, since a flatter band nearby can outweigh that state.", "The empty d shells of Ba and Sr are projected on for the shares, and not for the counts.", "The d shells of Ba and Sr are wide enough to take in part of the neighbours' states, so their weight in the filled states can be too high.", "These states are calculated without spin–orbit coupling, which would split Ba 5p and Pb 6p.", "The remaining notes are on the crystal's structure and ground state.", "The gap in r²SCAN is typically 20 to 30% too narrow, by our tests."], "caution": "Some of these results are doubtful; see the notes after them.", "structure": {"cell": {"a": 4.177, "b": 6.121, "c": 12.033}, "sites": [["Ba", "2a", 0, 0, 0], ["Sr", "4j", 0.5, 0, 0.2857], ["Pb", "2c", 0.5, 0.5, 0], ["O", "2d", 0.5, 0, 0.5], ["O", "8l", 0, 0.2435, 0.3669]], "relaxed_in": "r²SCAN", "starting_structure": "a calculated one from the Alexandria database"}, "values": {"filled_shells": {"Ba 5p": {"electrons_per_atom": 5.9, "centre_eV": -11.62, "lower_mark_eV": -11.8, "upper_mark_eV": -11.4}, "Pb 6s": {"electrons_per_atom": 0.9, "centre_eV": -6.86, "lower_mark_eV": -8.7, "upper_mark_eV": -4.7}, "Pb 6p": {"electrons_per_atom": 0.9, "centre_eV": -3.02, "lower_mark_eV": -5.1, "upper_mark_eV": -1.9}, "O 2p": {"electrons_per_atom": 5.2, "centre_eV": -1.41, "lower_mark_eV": -3.4, "upper_mark_eV": -0.5}}, "shares_within_0.3_eV_of_the_valence_band_top_percent": {"O 2p": 94, "Sr 4d": 2, "Ba 5d": 1, "the rest": 3}, "shares_within_0.3_eV_of_the_conduction_band_bottom_percent": {"O 2p": 32, "Pb 6s": 22, "Ba 5d": 4, "Sr 4d": 1, "the rest": 40}, "shares_of_the_highest_filled_state_percent": {"O 2p": 97, "Sr 4d": 1, "the rest": 2}, "shares_of_the_lowest_empty_state_percent": {"O 2p": 27, "Pb 6s": 20, "Ba 5d": 5, "Sr 4d": 1, "the rest": 47}}, "ground_state": {"method": "r²SCAN", "program": "our DFT code", "energy_above_hull_meV_per_atom": 47, "magnetic_order": "none"}, "notes_on_the_results": {"notes": ["The highest energy at which Ba 5p holds most of the states is −11.33 eV, and the next band begins 3.65 eV above that.", "The rest of the states lies in shells that aren't named, such as most elements' outer s, or in no orbital, as between the atoms. At the conduction-band bottom it is so large that the named shells are a poor description. Most metals' empty p shells aren't projected on, so their neighbours' counts and shares take in part of that weight."]}, "run_times": {"this_property": ["Our DFT code, r²SCAN single point with density of states, 2 runs (9 atoms, 7×7×7 k-mesh, 14×14×14 k-mesh for the density of states): 17 to 36 s each on 16 vCPUs.", "Of these, the runs added for the analysis of the shells (methods run: r²SCAN) used 9.6 vCPU-minutes.", "Of these, the runs added for the analysis of the band edges (methods run: r²SCAN) used 4.5 vCPU-minutes.", "A calculation may also rest on runs that weren't added for it."]}}